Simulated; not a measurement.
{"formula": "Mg3(PO4)2", "space_group": "P2_1/c", "property": "elastic stiffness", "method": {"name": "r²SCAN, from the stresses under strains of about 1% with the atoms relaxed, at 0 K", "program": "dft", "known_error": "In our tests of r²SCAN on semiconductors and insulators without moments, the bulk modulus was typically 6% from the measured one (167 crystals), and the shear modulus 4%, mostly too high (57)."}, "notes": ["The constants are the independent ones, in Voigt's notation, with x along a and y in the plane of a and b.", "The first three moduli are a polycrystal's, as Hill's means of Reuss's and Voigt's bounds, and they give the sound speeds and the Debye temperature. The hydrostatic bulk modulus is a single crystal's, in the limit of zero pressure. The minimum conductivity is Cahill's estimate of what vibrations alone would carry in the same solid fully disordered, at high temperature, and isn't the crystal's.", "An elastically stable crystal can still have unstable vibrations.", "The remaining notes are on the crystal's structure and ground state.", "The gap in r²SCAN is typically 20 to 30% too narrow, by our tests."], "structure": {"cell": {"a": 5.085, "b": 8.208, "c": 8.847, "beta": 120.93}, "sites": [["Mg", "2a", 0, 0, 0], ["Mg", "4e", 0.0119, 0.1435, 0.6077], ["P", "4e", 0.3364, 0.6952, 0.3011], ["O", "4e", 0.1825, 0.6354, 0.7395], ["O", "4e", 0.1922, 0.5753, 0.145], ["O", "4e", 0.26, 0.6449, 0.4417], ["O", "4e", 0.3172, 0.1988, 0.1233]], "relaxed_in": "r²SCAN", "starting_structure": "a measured one from the Crystallography Open Database"}, "values": {"bulk_modulus_GPa": 82.0, "shear_modulus_GPa": 45.7, "young_modulus_GPa": 116, "poisson_ratio": 0.26, "elastically_stable": true, "elastic_constants_GPa": {"C11": 208, "C12": 59.7, "C13": 65.4, "C22": 139, "C23": 33.1, "C33": 121, "C44": 52.1, "C55": 38.1, "C66": 42.7, "C15": -3.6, "C25": -0.9, "C35": -16.6, "C46": -2.3}, "density_g_per_cm3": 2.76, "hydrostatic_bulk_modulus_GPa": 76.9, "bulk_modulus_bounds_GPa": [76.9, 87.2], "shear_modulus_bounds_GPa": [44.2, 47.2], "universal_anisotropy_index": 0.47, "bulk_over_shear_modulus": 1.79, "young_moduli_along_x_y_z_GPa": [159, 120, 92.3], "linear_compressibilities_along_x_y_z_per_TPa": [1.33, 5.08, 6.6], "longitudinal_sound_speed_km_per_s": 7.2, "transverse_sound_speed_km_per_s": 4.07, "mean_sound_speed_km_per_s": 4.53, "debye_temperature_K": 586, "minimum_lattice_thermal_conductivity_W_per_m_K": 1.6}, "measured": ["Measured: bulk modulus 81.6 GPa (chopinite (Mg-sarcopside), Mg3(PO4)2-II, powder, 300 K, synchrotron energy-dispersive XRD).", "Measured: density 2.76 g/cm³ (farringtonite, calculated X-ray density).", "Measured: density 2.74 g/cm³ (farringtonite, measured specific gravity)."], "ground_state": {"method": "r²SCAN", "program": "dft", "energy_above_hull_meV_per_atom": 0, "magnetic_order": "none"}, "run_times": {"this_property": ["r²SCAN relaxation in a fixed cell for the elastic constants, 9 runs (26 atoms, 60 k-points): from 9 s (2 steps) to 23 s (5 steps) on 16 vCPUs (AMD EPYC), summing to 2.5 min."]}}